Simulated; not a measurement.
{"formula": "Pd2AuAl3", "space_group": "P4/mmm", "property": "plasma frequency and Fermi velocity", "method": {"name": "r²SCAN", "program": "The DFT code and BoltzTraP2 26.3.1", "known_error": "In our tests on 28 metals, its plasma frequencies missed the measured ones by 13% in the median and were mostly too high, most of all in the magnets Fe and FeSn, at 1.7 and 2.6 times the measured."}, "notes": ["BoltzTraP2 interpolated the bands from 528 irreducible k-points. The sums over the Fermi surface are at 300 K, without spin–orbit coupling. The plasma frequency is Drude's, unscreened. All electrons are taken to have one mean free path λ, which isn't calculated. Correlations that make electrons heavier are left out."], "structure": {"cell": {"a": 3.094, "c": 9.263}, "sites": [["Pd", "2g", 0, 0, 0.3368], ["Au", "1a", 0, 0, 0], ["Al", "1d", 0.5, 0.5, 0.5], ["Al", "2h", 0.5, 0.5, 0.1792]], "relaxed_in": "r²SCAN", "starting_structure": "a calculated one from the Alexandria database"}, "values": {"plasma_frequency_eV": 7.64, "rms_fermi_velocity_1e5_m_per_s": 11.8, "resistivity_times_mean_free_path_1e-16_ohm_m2": 10.1, "lowest_plasma_frequency_eV": 7.14, "highest_plasma_frequency_eV": 7.88, "resistivity_times_mean_free_path_along_best_axis_1e-16_ohm_m2": 9.65, "resistivity_times_mean_free_path_along_worst_axis_1e-16_ohm_m2": 11.2}, "ground_state": {"method": "r²SCAN", "program": "dft", "energy_above_hull_meV_per_atom": 59, "magnetic_order": "none"}, "notes_on_the_results": {"notes": ["The plasma frequency is 7.88 eV in the ab plane and 7.14 along c, with a root mean square of 7.64. On their own k-mesh, these sums have 0.24 states per eV and atom at the Fermi level.", "The resistivity times λ is 9.65 × 10⁻¹⁶ Ω m² in the ab plane and 11.2 along c, with a harmonic mean of 10.1."]}, "run_times": {"this_property": ["r²SCAN single point with band energies, 4 runs (6 atoms, 486 k-points): from 9 s (bands at 98 k-points) to 18 s (bands at 320 k-points) on 4 vCPUs (AMD EPYC), summing to 57 s.", "r²SCAN single point with band energies (6 atoms, 486 k-points, bands at 528 k-points): 8 s on 16 vCPUs (AMD EPYC).", "BoltzTraP2, band interpolation and Boltzmann transport, 3 runs (6 atoms): from 11 s (4 bands, 216 irreducible k-points) to 17 s (5 bands, 528 irreducible k-points) on 4 vCPUs (AMD EPYC), summing to 40 s.", "Together these used 8.6 vCPU-minutes."]}}